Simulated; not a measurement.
{"formula": "Ba2Cu2VF12", "space_group": "P-1", "property": "altermagnetism and spin splitting", "method": {"name": "r²SCAN+U (U = 3 eV on Cu and 1 eV on V)", "program": "dft", "known_error": "Its classing of a given order agreed with a second analysis for all 137 antiferromagnets in our tests, so it is as sure as the calculated order and structure."}, "notes": ["These values belong to the calculated collinear order, which may well not be the real one, and another order would have others.", "The remaining notes are on the crystal's structure and ground state.", "In our tests on five chlorides and bromides, the gap in r²SCAN with a U was up to 1.5 eV too narrow. We have tested no fluoride, whose gap may be several eV too narrow.", "r²SCAN+U can choose the wrong magnetic order, or give one to a crystal that really has none."], "caution": "The crystal's structure or ground state is in some doubt; see the notes after the results.", "values": {"is_altermagnet": false, "largest_spin_moment_within_a_sphere_μB": 0.79}, "structure": {"cell": {"a": 5.328, "b": 7.045, "c": 7.298, "alpha": 65.52, "beta": 69.27, "gamma": 72.14}, "sites": [["Ba", "2i", 0.2247, 0.2882, 0.2881], ["Cu", "2i", 0.4497, 0.7141, 0.3313], ["V", "1a", 0, 0, 0], ["F", "2i", 0.0325, 0.7409, -0.0044], ["F", "2i", 0.0878, 0.8826, 0.2585], ["F", "2i", 0.2307, 0.4557, 0.5607], ["F", "2i", 0.3254, 0.8474, 0.5323], ["F", "2i", 0.369, 1.0002, 0.8625], ["F", "2i", 0.4639, 0.4122, 0.8679]], "relaxed_in": "r²SCAN+U (U = 3 eV on Cu and 1 eV on V)", "starting_structure": "a calculated one from the Materials Project"}, "ground_state": {"method": "r²SCAN+U", "program": "dft", "energy_above_hull_meV_per_atom": 7, "magnetic_order": "antiferromagnetic", "kind_of_order_is_decided_in_this_method": false}, "notes_on_the_results": {"notes": ["In the calculated order, spins are parallel out to 3.04 Å, and opposed in all of the Cu–V pairs at 3.57 Å and in all at 3.61 Å. The real crystal's pattern can be another.", "It isn't an altermagnet, since a translation takes one spin's atoms to the other's, which makes the two spins' bands the same at every k-point. None of the orders that were searched is one.", "The remaining notes are on the crystal's structure and ground state.", "The magnetic order is undecided, since the lowest states are too close to rank with confidence."]}}